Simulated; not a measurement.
{"formula": "SrPd2B2C", "space_group": "I4/mmm", "property": "electric field gradients and quadrupole couplings", "method": {"name": "r²SCAN", "program": "our DFT code", "known_error": "In our tests on 74 crystals, 83 quadrupole couplings of various elements lay typically 10% from the measured ones, and within 25% four times in five, though small ones can be far off."}, "notes": ["The gradients are for atoms at rest. Vzz is the tensor's principal value of largest size. A coupling is the size of eQVzz/h, for the isotope's tabulated quadrupole moment Q (Stone, IAEA, INDC(NDS)-0833, 2021).", "The gradient at Pd is what is left of large parts that cancel. In our repeats of gradients over 0.3 × 10²¹ V/m² that passed our other checks, our DFT code's and VASP's sizes differed by over a quarter at 3 of 36 sites of Pd and 12 of 55 of Pt."], "caution": "Some of these results are doubtful; see the notes after them.", "values": {"sites": {"Sr": {"Vzz_1e21_V_per_m2": 3.88, "asymmetry": 0.0, "isotope": "87Sr", "quadrupole_coupling_size_MHz": 28.6, "highest_NQR_line_MHz": 4.77}, "Pd": {"Vzz_1e21_V_per_m2": 12.3, "asymmetry": 0.0, "isotope": "105Pd", "quadrupole_coupling_size_MHz": 196, "highest_NQR_line_MHz": 58.9}, "B": {"Vzz_1e21_V_per_m2": -1.97, "asymmetry": 0.0, "Vzz_axis": "along c (towards a neighbouring C)", "isotope": "11B", "quadrupole_coupling_size_MHz": 1.93, "highest_NQR_line_MHz": 0.965}, "C": {"Vzz_1e21_V_per_m2": -2.55, "asymmetry": 0.0}}}, "structure": {"cell": {"a": 3.947, "c": 10.332}, "sites": [["Sr", "2a", 0, 0, 0], ["Pd", "4d", 0, 0.5, 0.25], ["B", "4e", 0, 0, 0.3585], ["C", "2b", 0, 0, 0.5]], "relaxed_in": "r²SCAN", "starting_structure": "a calculated one from the Alexandria database"}, "ground_state": {"method": "r²SCAN", "program": "our DFT code", "energy_above_hull_meV_per_atom": 49, "magnetic_order": "none"}, "notes_on_the_results": {"notes": ["By Löwdin's projections, B's p orbital along the axis of Vzz holds 0.95 electrons, and the two across it 0.76 each on average. These counts move charge from anions to cations, so they compare only between sites with like neighbours, and to about 0.03 electron. In our tests an imbalance of under 0.2 electron followed the gradient poorly.", "At Sr, Pd and C, a coarser mesh of k-points may change the gradient by up to a quarter, or by 0.04 × 10²¹ V/m² where it is small."]}, "run_times": {"this_property": ["Our DFT code, r²SCAN single point with electric field gradients (6 atoms, 5,400 k-points): 8 s on 16 vCPUs (AMD EPYC).", "Our DFT code, r²SCAN single point with electric field gradients (6 atoms, 2,304 k-points): 13 s on 4 vCPUs (AMD EPYC).", "Our DFT code, r²SCAN single point (6 atoms, 1,125 k-points): 8 s on 4 vCPUs (AMD EPYC).", "Together these used 3.5 vCPU-minutes."]}}